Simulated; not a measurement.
{"formula": "CsRb2InSb2", "space_group": "Ibam", "property": "relaxed structure and formation energy", "method": {"name": "r²SCAN+rVV10", "program": "dft"}, "notes": ["A learned potential took the relaxation's first steps, and DFT finished it. No distortion of lower symmetry was looked for, except any that an order of spins or orbitals brings, so the crystal may be unstable against one.", "The values with spin–orbit coupling rest on a further run, with no atom moved. All the others leave it out.", "The hull is built from a list of measured and predicted phases of these elements, in the same method. Most of those were relaxed by a learned potential and then loosely by DFT, which in a few left the potential's cell as it was.", "The formation energy is relative to bcc Cs, bcc Rb, fcc In and rhombohedral Sb.", "Our list of phases has no other structure of this formula, so none was compared.", "Without spin–orbit coupling, a narrow gap in r²SCAN+rVV10 of a compound of Sb, Te, Hg or Tl can be too wide as well as too narrow."], "values": {"formation_energy_eV_per_atom": -0.562, "energy_above_hull_meV_per_atom": 24, "cohesive_energy_eV_per_atom": 2.34, "band_gap_eV": 0.84, "gap_is_direct": true, "least_direct_gap_eV": 0.84, "density_g_per_cm3": 4.13, "volume_Å3_per_atom": 44.34, "magnetic_order": "none", "formation_energy_with_spin_orbit_eV_per_atom": -0.565, "band_gap_with_spin_orbit_eV": 0.82, "least_direct_gap_with_spin_orbit_eV": 0.82, "dimensions_of_bonding": 3, "is_polar": false, "nearest_neighbours_Å": {"In–Sb": 2.92, "Rb–Sb": 3.61, "Cs–Cs": 3.79}, "neighbours": {"Cs": "2 Cs at 3.79 Å, 4 Sb at 3.80 Å and 4 Rb at 4.31 Å", "Rb": "5 Sb at 3.61 to 4.17 Å, 2 In at 3.72 Å, 2 Cs at 4.31 Å and 2 Rb at 4.57 Å", "In": "4 Sb at 2.92 Å and 4 Rb at 3.72 Å", "Sb": "2 In at 2.92 Å (81° apart), 4 Rb (1 at 3.61, 1 at 3.68 and 2 at 3.97 Å) and 2 Cs at 3.80 Å [1 more Rb at 4.17 Å]"}, "shortest_distances_of_other_pairs_Å": {"In–In": 3.79}, "lowest_mixture_of_other_formulas": [{"formula": "Rb3InSb2", "space_group": "Ibam", "share_of_atoms": 0.5, "formation_energy_eV_per_atom": -0.56, "structure_is_from": "OQMD"}, {"formula": "Cs2RbInSb2", "space_group": "Ibam", "share_of_atoms": 0.5, "formation_energy_eV_per_atom": -0.612, "structure_is_from": "Alexandria"}], "energy_above_that_mixture_meV_per_atom": 24}, "structure": {"cell": {"a": 9.161, "b": 15.317, "c": 7.583}, "sites": [["Cs", "4a", 0, 0, 0.25], ["Rb", "8j", 0.1931, 0.3258, 0], ["In", "4b", 0.5, 0, 0.25], ["Sb", "8j", 0.1792, 0.5978, 0]], "relaxed_in": "r²SCAN+rVV10", "before_relaxation": {"source": "a calculated one from the Alexandria database", "space_group": "Ibam", "cell": {"a": 9.342, "b": 15.502, "c": 7.798}, "sites": [["Cs", "4a", 0, 0, 0.25], ["Rb", "8j", 0.1818, 0.3218, 0], ["In", "4b", 0.5, 0, 0.25], ["Sb", "8j", 0.1806, 0.5947, 0]]}}, "notes_on_the_results": {"notes": ["No moments survive from a start with parallel spins.", "The band gap is direct, at Γ."], "on_the_method": {"known_error": "On compounds with a large volume per atom in our tests, it missed measured formation enthalpies by 0.06 eV per atom and volumes by 1.7% on average. Its competing phases and elements may have used any of our builds. Put on one zero, their energies agreed within 0.13 meV per atom in nine of ten, but about one magnetic run in fifty ended in another state."}}, "run_times": {"relaxation_and_ground_state": ["The learned potential PET-MAD, first guess at the structure, which DFT may not use (12 atoms): 9 s on 4 vCPUs (AMD EPYC).", "r²SCAN+rVV10 single point, 2 runs (12 atoms): 14 s (32 k-points) and 22 s (3×3×3 k-mesh, spin-polarised) on 4 vCPUs (Intel Xeon).", "r²SCAN+rVV10 relaxation, 2 runs (12 atoms): 5 s (75 k-points, 2 steps) and 11 s (32 k-points, 7 steps) on 16 vCPUs.", "r²SCAN+rVV10 single point with band energies, 2 runs (12 atoms, 48 k-points): 11 s (bands at 15 k-points) and 15 s (bands at 65 k-points) on 16 vCPUs (Intel Xeon).", "r²SCAN+rVV10 single point with band energies (12 atoms, 48 k-points, bands at 6 k-points): 17 s on 4 vCPUs (Intel Xeon).", "r²SCAN+rVV10+SOC single point with band energies (12 atoms, 32 k-points, bands at 10 k-points): 15 s on 16 vCPUs (Intel Xeon).", "Together these used 19 vCPU-minutes."]}}